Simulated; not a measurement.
{"formula": "MgP2", "space_group": "P4_32_12", "property": "point defect", "of": {"defect": "Si on P's site", "site": ["P", "8b", 0.196, 0.7199, 0.436]}, "method": {"name": "DD-RSH-CAM supercell at one k-point, with the atoms held where r²SCAN left them after a search in PBEsol, and corrected for its size", "program": "VASP 6.6.1, with our DFT code for the band gap and the permittivities, and pydefect 0.10.1 for the correction", "known_error": "Four deep acceptors' levels were 0.4 to 1.2 eV deeper than measured."}, "notes": ["Only the nearest neighbours are listed, so longer bonds may be left out.", "The remaining notes are on the crystal's structure and ground state.", "The gap in r²SCAN is typically 20 to 30% too narrow, by our tests."], "structure": {"cell": {"a": 5.31, "c": 19.639}, "sites": [["Mg", "8b", 0.1256, 0.3535, 0.1991], ["P", "8b", 0.0191, 0.0225, 0.6272], ["P", "8b", 0.196, 0.7199, 0.436]], "relaxed_in": "r²SCAN", "starting_structure": "a guess, made by putting other elements into another crystal's structure, and relaxing or resizing it with learned potentials"}, "values": {"host_band_gap_eV": 2.41, "stable_charges": [1, 0, -1], "transition_levels": [{"charges": "+1/0", "above_valence_band_eV": 0.58, "below_conduction_band_eV": 1.83}, {"charges": "0/-1", "above_valence_band_eV": 1.36, "below_conduction_band_eV": 1.06}]}, "ground_state": {"method": "r²SCAN", "program": "our DFT code", "energy_above_hull_meV_per_atom": 60, "magnetic_order": "none"}, "notes_on_the_results": {"notes": ["Charges from +1 to −1 were calculated, in a supercell of 96 atoms whose images lie 10.6 Å apart. There, at one mean-value k-point, away from Γ, VASP relaxed ten defect structures with PBEsol, and then, with r²SCAN, the best at each charge that the defect held. A relaxation stops, often at its first step in the second functional, once it is predicted to gain under 4 meV more in the first or 8 meV in the second, and that gain is counted. One that runs out of steps may have up to 50 meV left. The size correction (after Kumagai and Oba) uses a static permittivity of 8.1 to 8.8 by axis. Of two sites it is on the one that is lowest at a charge of −1, by 0.04 eV in PBEsol. Its other charges were started only there, and on another site its levels may differ.", "VASP then ran DD-RSH-CAM on three of the defect's structures and on the perfect cell, with the atoms held. Those are the states that were stable in r²SCAN or might become so, and the hybrid hasn't tested any other charge. The valence-band top is the perfect cell's highest level, moved by r²SCAN's step from its k-point to the true top, and the gap of 2.4 eV is DD-RSH-CAM's by our DFT code. DD-RSH-CAM's share of exact exchange falls from 100% at short range to 14% at long range, which is the inverse of the crystal's electronic permittivity, and is half way between at 0.4 Å.", "As the Fermi level rises through the gap, the defect's charge goes from +1 to 0, then −1. (+1/0) lies 0.58 eV above the valence-band top and 1.83 eV below the conduction-band bottom. (0/−1) lies 1.36 eV above the valence-band top and 1.06 eV below the conduction-band bottom.", "Counting from the valence-band top, the study from r²SCAN's energies, in HSE06's gap of 2.2 eV, has (+1/0) at 0.41 eV; (0/−1) at 1.18 eV. That puts (+1/0) 1.74 eV and (0/−1) 0.97 eV below HSE06's conduction-band bottom.", "At a charge of −1, it has 2 P at 2.25 Å and 2 Mg at 2.56 to 2.63 Å, where P had 2 P at 2.17 to 2.22 Å and 2 Mg at 2.55 to 2.60 Å. At a charge of 0, with one unpaired electron and 46% of the atoms' spin on one Si, it has 2 P at 2.24 Å and 2 Mg at 2.69 Å, where P had 2 P at 2.17 to 2.22 Å and 2 Mg at 2.55 to 2.60 Å. At a charge of +1, it has 2 P at 2.18 to 2.21 Å and 1 Mg at 2.67 Å, where P had 2 P at 2.17 to 2.22 Å and 2 Mg at 2.55 to 2.60 Å (of which 1 Mg is now 3.01 Å away), and lies 0.4 Å off the site."]}, "run_times": {"this_property": ["Our DFT code, r²SCAN DFPT permittivity and Born charges with their ground state (24 atoms, 32 k-points, further k-points of its own for the field's response): 59 s on 16 vCPUs (AMD EPYC).", "Our DFT code, RPA@r²SCAN dielectric matrix at one q-point with its ground state (24 atoms, 2 k-points, 2,310 empty bands, 100 eV screening cutoff): 1.8 min on 16 vCPUs (AMD EPYC).", "Our DFT code, DD-RSH-CAM single point (24 atoms, 18 k-points): 1.9 min on 16 vCPUs (AMD EPYC).", "Our DFT code, DD-RSH-CAM's screened stand-in single point with band energies (24 atoms, 18 k-points, bands at 3 k-points): 2.9 min on 16 vCPUs (AMD EPYC).", "Our DFT code, r²SCAN single point (24 atoms, 18 k-points): 14 s on 4 vCPUs (AMD EPYC).", "Our DFT code, HSE06 single point with band energies (24 atoms, 18 k-points, bands at 3 k-points): 2.5 min on 16 vCPUs (Intel Xeon).", "Our DFT code, r²SCAN single point with band energies (24 atoms, 36 k-points, bands at 4 k-points): 16 s on 4 vCPUs (AMD EPYC).", "Our DFT code, r²SCAN DFPT Γ-point phonons, permittivity and Born charges with their ground state (24 atoms, 32 k-points, further k-points of its own for the field's response): 2.0 min on 16 vCPUs (AMD EPYC).", "pydefect, finite-size charge corrections, 11 runs: 2 to 4 s each on 4 vCPUs (AMD EPYC), summing to 33 s.", "Its runs, timed or not, include those on the perfect crystal, and the semilocal search for the defect's structures."]}}